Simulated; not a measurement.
{"formula": "Ba2Mg3Ga2", "space_group": "C2/m", "property": "relaxed structure and formation energy", "method": {"name": "r²SCAN", "program": "dft", "known_error": "On alloys and other crystals with few anions or none in our tests, it missed measured formation enthalpies by 0.05 eV per atom and volumes by 1.5% on average. Its competing phases and elements may have used any of our builds. Put on one zero, their energies agreed within 0.13 meV per atom in nine of ten, but about one magnetic run in fifty ended in another state."}, "notes": ["A learned potential took the relaxation's first steps, and DFT finished it. No distortion of lower symmetry was looked for, except any that an order of spins or orbitals brings, so the crystal may be unstable against one.", "The hull is built from a list of measured and predicted phases of these elements, in the same method. Most of those were relaxed by a learned potential and then loosely by DFT, which in a few left the potential's cell as it was.", "The states at the Fermi level are averaged over about 0.1 eV.", "A label such as Mg1 counts that element's sites, in the structure's order.", "The formation energy is relative to bcc Ba, hcp Mg and α-Ga.", "Our list of phases has no other structure of this formula, so none was compared."], "caution": "Some of these results are doubtful; see the notes after them.", "values": {"formation_energy_eV_per_atom": -0.265, "energy_above_hull_meV_per_atom": 60, "cohesive_energy_eV_per_atom": 2.39, "band_gap_eV": 0.0, "states_at_fermi_level_per_eV_per_atom": 0.5, "unenhanced_sommerfeld_coefficient_mJ_per_K2_per_mol_of_atoms": 1.18, "density_g_per_cm3": 3.88, "volume_Å3_per_atom": 29.77, "magnetic_order": "ferromagnetic", "kind_of_order_is_decided_in_this_method": false, "net_moment_μB_per_formula_unit": 0.4, "dimensions_of_bonding": 3, "is_polar": false, "nearest_neighbours_Å": {"Mg–Ga": 2.84, "Ba–Ga": 3.54}, "neighbours": {"Ba": "4 Ga (1 at 3.54, 2 at 3.57 and 1 at 3.59 Å), 8 Mg at 3.76 to 4.02 Å and 3 Ba (1 at 4.00 and 2 at 4.16 Å)", "Mg1": "4 Ga at 2.91 Å, 2 Mg at 3.03 Å and 6 Ba (4 at 3.87 and 2 at 4.02 Å) [icosahedron]", "Mg2": "3 Ga (1 at 2.84 and 2 at 2.92 Å), 3 Mg (1 at 3.03 and 2 at 3.19 Å) and 5 Ba (2 at 3.76, 1 at 3.81 and 2 at 3.85 Å)", "Ga": "5 Mg (1 at 2.84, 2 at 2.91 and 2 at 2.92 Å), 1 Ga at 3.52 Å and 4 Ba (1 at 3.54, 2 at 3.57 and 1 at 3.59 Å)"}, "lowest_mixture_of_other_formulas": [{"formula": "BaMgGa", "space_group": "P4/nmm", "share_of_atoms": 0.783, "formation_energy_eV_per_atom": -0.372, "structure_is_from": "OQMD"}, {"formula": "Ba2Mg17", "space_group": "R-3m", "share_of_atoms": 0.118, "formation_energy_eV_per_atom": -0.068, "structure_is_from": "the Materials Project"}, {"formula": "BaMg5Ga2", "space_group": "Immm", "share_of_atoms": 0.099, "formation_energy_eV_per_atom": -0.261, "structure_is_from": "OQMD"}], "energy_above_that_mixture_meV_per_atom": 60}, "structure": {"cell": {"a": 12.585, "b": 4.635, "c": 8.263, "beta": 120.14}, "sites": [["Ba", "4i", 0.3674, 0, 0.2308], ["Mg", "2a", 0, 0, 0], ["Mg", "4i", 0.1495, 0, 0.4243], ["Ga", "4i", 0.3556, 0, 0.7937]], "relaxed_in": "r²SCAN", "before_relaxation": {"source": "a calculated one from the Alexandria database", "space_group": "C2/m", "cell": {"a": 12.568, "b": 4.66, "c": 8.274, "beta": 119.62}, "sites": [["Ba", "4i", 0.3663, 0, 0.2319], ["Mg", "2a", 0, 0, 0], ["Mg", "4i", 0.1457, 0, 0.4256], ["Ga", "4i", 0.3558, 0, 0.7953]]}}, "notes_on_the_results": {"notes": ["The magnetic order is undecided, since a rougher run with opposed spins, which are slight within the atomic spheres, ended near or below parallel spins and wasn't followed up. DFT often gives a metal weak moments that the real one lacks, so this one's may not be real."]}, "run_times": {"relaxation_and_ground_state": ["The learned potential PET-MAD, first guess at the structure, which DFT may not use (7 atoms): 9 s on 4 vCPUs (AMD EPYC).", "r²SCAN single point, 7 runs (7 atoms): from 11 s (192 k-points, light settings) to 72 s (192 k-points, spin-polarised, light settings) on 4 vCPUs (Intel Xeon), summing to 3.8 min.", "r²SCAN single point, 6 runs: from 6 s (7 atoms, 450 k-points) to 38 s (14 atoms, 96 k-points, spin-polarised, light settings) on 16 vCPUs, summing to 1.8 min.", "r²SCAN relaxation, 3 runs (7 atoms): from 5 s (192 k-points, 4 steps) to 33 s (192 k-points, spin-polarised, 6 steps) on 16 vCPUs, summing to 55 s.", "r²SCAN single point with band energies (7 atoms, 450 k-points, bands at 298 k-points, spin-polarised): 18 s on 16 vCPUs (AMD EPYC).", "Together these used 64 vCPU-minutes."]}}